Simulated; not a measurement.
{"formula": "Li2NiCoF6", "space_group": "R3", "property": "magnetic ground state among collinear orders", "method": {"name": "r²SCAN+U (U = 2.4 eV on Ni and 2.3 eV on Co)", "program": "dft", "known_error": "On oxides and halides with a U in our tests, it told rightly whether a magnet has a net moment or is an antiferromagnet in 158 of 184, missed measured ordered moments by 0.3 μB on average, and gave an order to 10 of 11 that really have none. Its competing phases and elements may have used any of our builds. Put on one zero, their energies agreed within 0.13 meV per atom in nine of ten, but about one magnetic run in fifty ended in another state."}, "notes": ["The moments are spins alone, and a site's is that within a sphere whose radius is about 0.4 of its atom's shortest bond.", "In our tests on five chlorides and bromides, the gap in r²SCAN with a U was up to 1.5 eV too narrow. We have tested no fluoride, whose gap may be several eV too narrow."], "caution": "Some of these results are doubtful; see the notes after them.", "values": {"magnetic_order": "ferrimagnetic", "kind_of_order_is_decided_in_this_method": true, "net_moment_μB_per_formula_unit": 1.0, "magnetisation_T": 0.11, "site_moments_μB": {"Ni": -1.74, "Co": 2.63}, "list_of_orders": [{"order": "the ground state's order (spins opposed in all of the Co–Ni pairs at 3.69 Å and all at 3.75 Å)", "energy_meV_per_magnetic_atom": -15.8}, {"order": "spins opposed in 2/3 of the Co–Ni pairs at 3.69 Å and 2/3 at 3.75 Å", "energy_meV_per_magnetic_atom": -10.5}, {"order": "spins opposed in all of the Co–Ni pairs at 3.69 Å and none at 3.75 Å", "energy_meV_per_magnetic_atom": -9.9}, {"order": "spins opposed in 2/3 of the Co–Ni pairs at 3.69 Å and 1/3 at 3.75 Å", "energy_meV_per_magnetic_atom": -8.5}, {"order": "parallel spins", "energy_meV_per_magnetic_atom": 0}]}, "structure": {"cell": {"a": 5.066, "c": 13.758}, "sites": [["Li", "3a", 0, 0, 0], ["Li", "3a", 0, 0, 0.4979], ["Ni", "3a", 0, 0, 0.7031], ["Co", "3a", 0, 0, 0.2065], ["F", "9b", 0.0228, 0.6702, 0.7755], ["F", "9b", 0.0234, 0.3608, 0.2761]], "relaxed_in": "r²SCAN+U (U = 2.4 eV on Ni and 2.3 eV on Co)", "starting_structure": "a calculated one from the Alexandria database"}, "ground_state": {"method": "r²SCAN+U", "program": "dft", "energy_above_hull_meV_per_atom": 14}, "notes_on_the_results": {"notes": ["By their coarse meshes of k-points, the list's energies can be several meV off.", "Spins are opposed in all of the Co–Ni pairs at 3.69 Å and in all at 3.75 Å.", "This is the lowest state found from nine collinear starts. The list's distances and energies, per Ni or Co atom, are from rougher runs with fewer k-points, on the structure relaxed from parallel spins. With the full k-points, and relaxed only where that promised a gain, this state lies 15.7 meV per Ni or Co atom below parallel spins. Relaxing this order promised next to no gain, so its structure is the one to which the parallel start relaxed. The list leaves out further states, from −7.2 up.", "The electrons with a U may settle in several states, and this is the lowest that a search found in this cell."]}}